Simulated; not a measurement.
{"formula": "C14H13CuN3OS", "space_group": "P-1", "property": "effective masses", "method": {"name": "r²SCAN+rVV10 without spin–orbit coupling or phonons, as the bare bands' conductivity masses, averaged over each edge's carriers at 300 K", "program": "The DFT code and BoltzTraP2 26.3.1"}, "notes": ["A carrier's mass is the harmonic mean over directions.", "The distance to the next band is the least at one k-point, among the states within 0.1 eV of the edge.", "A density-of-states mass is that of one band with both spins which would hold as many carriers.", "The moments are held in their order, which a real crystal may have lost at 300 K. Another order, even of nearly the same energy, can halve or double a heavy mass.", "Values are capped at 50 mₑ. A heavier mass is only rough, and the interpolation's noise can make it far too light.", "Coordinates of k are in the reciprocal axes of the conventional cell.", "The remaining notes are on the crystal's structure and ground state.", "r²SCAN binds monovalent Cu in oxides too weakly against divalent Cu and the metal, by about 0.1 eV for each Cu atom in our test against measurement. So it makes Cu₂O unstable against CuO and Cu, though the real one is stable.", "Without a U, the gap in r²SCAN+rVV10 of a compound with moments on an open d shell can be several times too narrow.", "r²SCAN+rVV10 can choose the wrong magnetic order, or give one to a crystal that really has none."], "caution": "Some of these results are doubtful; see the notes after them.", "structure": {"cell": {"a": 7.666, "b": 8.191, "c": 10.42, "alpha": 92.48, "beta": 97.89, "gamma": 90.14}, "sites": [["N", "2i", 0.1127, 0.1746, 0.0093], ["N", "2i", 0.2205, 0.972, 0.2807], ["N", "2i", 0.2609, 0.8212, 0.0551], ["H", "2i", 0.0092, 0.529, 0.8288], ["H", "2i", 0.251, 0.5065, 0.3382], ["H", "2i", 0.2634, 0.6965, 0.0561], ["H", "2i", 0.2469, 0.854, 0.9606], ["H", "2i", 0.2881, 0.3901, 0.7948], ["H", "2i", 0.3067, 0.2191, 0.6021], ["H", "2i", 0.3123, 0.0893, 0.4518], ["H", "2i", 0.3873, 0.8012, 0.7385], ["H", "2i", 0.3941, 0.6266, 0.5415], ["H", "2i", 0.3879, 0.7728, 0.3067], ["H", "2i", 0.4365, 1.0167, 0.1012], ["H", "2i", 0.4964, 0.9663, 0.3346], ["H", "2i", 0.4608, 0.1762, 0.8825], ["Cu", "2i", 0.0527, 0.9177, 0.1324], ["C", "2i", 0.0155, 0.4516, 0.7425], ["C", "2i", 0.0354, 0.25, 0.5159], ["C", "2i", 0.0386, 0.1475, 0.3997], ["C", "2i", 0.1169, 0.8731, 0.6913], ["C", "2i", 0.1232, 0.6693, 0.4629], ["C", "2i", 0.1292, 0.5687, 0.3506], ["C", "2i", 0.1725, 0.3732, 0.7225], ["C", "2i", 0.1822, 0.2762, 0.6124], ["C", "2i", 0.1975, 0.0681, 0.3787], ["C", "2i", 0.2233, 0.271, 0.0504], ["C", "2i", 0.2724, 0.7894, 0.6654], ["C", "2i", 0.2747, 0.6916, 0.5568], ["C", "2i", 0.3913, 0.8979, 0.2732], ["C", "2i", 0.4209, 0.8925, 0.132], ["O", "2i", 0.1306, 0.9618, 0.7985], ["S", "2i", 0.38, 0.3969, 0.1064]], "relaxed_in": "r²SCAN+rVV10", "starting_structure": "a measured one from the Crystallography Open Database"}, "values": {"electron_mass_mₑ": 17, "electron_masses_by_direction_mₑ": {"at 24° from the normal to the bc plane": 7.6, "at 5° from [1−1−1]": 25, "at 14° from [01−1]": "over 50"}, "electron_density_of_states_mass_mₑ": 7.7, "effective_density_of_conduction_states_at_300_K_per_cm3": 5.4e+20, "conduction_bottom_at": "zone-boundary point k = (0.5, 0.5, −0.5)", "distance_to_the_next_conduction_band_of_its_spin_eV": 0.0, "distance_to_the_conduction_bottom_of_the_other_spin_eV": 0.74, "hole_mass_mₑ": 4.2, "hole_masses_by_direction_mₑ": {"at 13° from the normal to the ac plane": 2.2, "at 13° from c": 4.3, "normal to the bc plane": 45}, "hole_density_of_states_mass_mₑ": 3.6, "effective_density_of_valence_states_at_300_K_per_cm3": 1.7e+20, "valence_top_at": "near k = (0.22, 0.07, −0.51)", "distance_to_the_next_valence_band_of_its_spin_eV": 0.06, "distance_to_the_valence_top_of_the_other_spin_eV": 0.07}, "ground_state": {"method": "r²SCAN+rVV10", "program": "dft", "energy_above_hull_meV_per_atom": 199, "magnetic_order": "ferromagnetic", "kind_of_order_is_decided_in_this_method": false}, "notes_on_the_results": {"notes": ["Electrons, whose edge lies at the zone-boundary point k = (0.5, 0.5, −0.5): 7.59 mₑ at 24° from the normal to the bc plane, 24.8 at 5° from [1−1−1] and 830 at 14° from [01−1], with a harmonic mean of 17.3. Their density-of-states mass, that of one band with both spins which would hold as many carriers as all their valleys do, is 7.75 mₑ. At the edge's own wavevector, the next band of its spin lies 0.08 eV higher. Among the states within 0.1 eV of the edge, that vertical distance falls to zero. The other spin's edge lies about 0.74 eV higher.", "HSE06 puts the conduction bottom at zone-boundary point k = (0.5, 0, 0), so the electrons' masses may differ from these.", "HSE06 puts the valence top at zone-boundary point k = (0, 0, 0.5), so the holes' masses may differ from these.", "The gap of these bands, 1.52 eV, is well under HSE06's, 2.94, but HSE06 can overstate the gaps of such compounds, so either may be the nearer.", "The remaining notes are on the crystal's structure and ground state.", "The magnetic order is undecided, since the lowest states are too close to rank with confidence.", "The gap depends on the order: in r²SCAN+rVV10 and on the same k-points, another state, with opposed spins and no net moment, has a gap that is 0.07 eV wider."], "on_the_method": {"known_error": "We have no test on magnets or on crystals of molecules or on bands as narrow as its electrons' and holes', whose masses depend strongly on the functional, and whose real carriers often hop as small polarons."}}, "run_times": {"this_property": ["r²SCAN+rVV10 single point with band energies, 6 runs (66 atoms, 72 k-points, spin-polarised): from 34 s (bands at 2 k-points) to 1.7 min (bands at 320 k-points) on 16 vCPUs, summing to 8.3 min.", "BoltzTraP2, band interpolation and Boltzmann transport (66 atoms, 8 bands, 366 irreducible k-points): 5 s on 4 vCPUs (AMD EPYC).", "Together these used 2.2 vCPU-hours."]}}